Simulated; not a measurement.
{"formula": "Sc6AgAu5", "space_group": "Cmmm", "property": "Mössbauer parameters", "of": {"nucleus": "197Au"}, "method": {"name": "r²SCAN", "program": "dft", "known_error": "Those of linear gold(I) were 11 to 38% too small, and those of square-planar gold(III) up to 1.9 mm/s off, most of all where the measured one is near zero."}, "notes": ["Spin–orbit coupling is left out, which can move the gradients at and beside Au. In our tests it moved some heavy elements' by next to nothing, and Bi's in Bi₂Se₃ by over half.", "The line was fitted to shifts from −1.47 to +2.45 mm/s, so one outside that range may be further off."], "caution": "Some of these results are doubtful; see the notes after them.", "structure": {"cell": {"a": 4.77, "b": 14.442, "c": 6.783}, "sites": [["Sc", "4k", 0, 0, 0.2577], ["Sc", "8n", 0, 0.3316, 0.248], ["Ag", "2b", 0.5, 0, 0], ["Au", "2c", 0.5, 0, 0.5], ["Au", "4i", 0, 0.1531, 0], ["Au", "4j", 0, 0.1717, 0.5]], "relaxed_in": "r²SCAN", "starting_structure": "a calculated one from the Alexandria database"}, "values": {"sites": {"Au1": {"isomer_shift_mm_per_s": null, "quadrupole_splitting_mm_per_s": -0.85, "Vzz_1e21_V_per_m2": -7.89, "asymmetry": 0.36, "Vzz_axis": "along c"}, "Au2": {"isomer_shift_mm_per_s": null, "quadrupole_splitting_mm_per_s": -0.62, "Vzz_1e21_V_per_m2": -5.74, "asymmetry": 0.26, "Vzz_axis": "along a"}, "Au3": {"isomer_shift_mm_per_s": null, "quadrupole_splitting_mm_per_s": 0.1, "Vzz_1e21_V_per_m2": 0.85, "asymmetry": 0.74, "Vzz_axis": "along c"}}}, "ground_state": {"method": "r²SCAN", "program": "dft", "energy_above_hull_meV_per_atom": 3, "magnetic_order": "none"}, "notes_on_the_results": {"notes": ["The parameters are for atoms at rest. Velocities are for the γ ray of 77.3 keV. The splitting has the sign of eQVzz, for the ground level's tabulated quadrupole moment Q of +547 mb (Stone, IAEA, INDC(NDS)-0833, 2021). A site's number counts its element's sites in the structure's order.", "At Au1 the isomer shift comes out as +5.86 mm/s.", "At Au1, a coarser mesh of k-points changes the quadrupole splitting by 0.05 mm/s.", "At Au2 the isomer shift comes out as +5.96 mm/s.", "At Au3 the isomer shift comes out as +5.76 mm/s.", "At Au3, a coarser mesh of k-points changes the quadrupole splitting by 0.01 mm/s.", "By Löwdin's projections in the DFT code, Au1's d orbitals hold 9.60 electrons, and dxy + dx²−y² − (dxz + dyz)/2 − dz² is +0.01, with z along the axis of Vzz; Au2's d orbitals hold 9.59 electrons, and dxy + dx²−y² − (dxz + dyz)/2 − dz² is 0.00, with z along the axis of Vzz; Au3's d orbitals hold 9.60 electrons, and dxy + dx²−y² − (dxz + dyz)/2 − dz² is 0.00, with z along the axis of Vzz. These counts move charge from anions to cations, so they compare only between sites with like neighbours, and to about 0.03 electron. A positive imbalance makes Vzz more positive, but uneven p orbitals, which aren't counted, often outweigh it.", "The isomer shift is against a source in Pt, from the density at the nucleus by a straight line that is fitted to the measured shifts of 12 sites. It misses those by nearly a fifth of their range, so the shift isn't given as a value."]}, "run_times": {"this_property": ["r²SCAN single point with electric field gradients (12 atoms, 900 k-points): 2.2 min on 4 vCPUs (Intel Xeon).", "r²SCAN single point with electric field gradients on a coarser k-mesh as a check (12 atoms, 384 k-points): 70 s on 4 vCPUs (Intel Xeon).", "r²SCAN single point (12 atoms, 384 k-points): 22 s on 16 vCPUs (AMD EPYC).", "Together these used 20 vCPU-minutes."]}}